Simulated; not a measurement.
{"formula": "Bi2FeSnO6", "space_group": "P2_1/c", "property": "magnetic ground state among collinear orders", "method": {"name": "r²SCAN+U (U = 2.5 eV on Fe)", "program": "dft", "known_error": "On oxides and halides with a U in our tests, it told rightly whether a magnet has a net moment or is an antiferromagnet in 158 of 184, missed measured ordered moments by 0.3 μB on average, and gave an order to 10 of 11 that really have none. Its competing phases and elements may have used one too. Put on one zero, their energies agreed within 0.13 meV per atom in nine of ten, but about one magnetic run in fifty ended in another state."}, "notes": ["The moments are spins alone, and a site's is that within a sphere whose radius is about 0.4 of its atom's shortest bond.", "The values with spin–orbit coupling rest on a further run, with no atom moved and the spins started along c. All the others leave it out.", "In our tests on oxides, the gap in r²SCAN with a U missed measured ones by 0.5 eV on average, and was about as often too wide as too narrow.", "With spin–orbit coupling a gap in r²SCAN+U is usually too narrow, so it needn't be nearer the real one than the gap without."], "caution": "Some of these results are doubtful; see the notes after them.", "values": {"magnetic_order": "antiferromagnetic", "kind_of_order_is_decided_in_this_method": true, "net_moment_μB_per_formula_unit": 0.0, "site_moments_μB": {"Fe": [3.45, -3.45]}, "with_spin_orbit": {"sizes_of_spin_moments_μB": {"Fe": 3.45}}, "without_it_on_the_same_k_points": {"sizes_of_spin_moments_μB": {"Fe": 3.45}}, "list_of_orders": [{"order": "the ground state's order (spins opposed in none of the Fe–Fe pairs at 5.54 Å, all at 5.63 Å and none at 6.02 Å)", "energy_meV_per_magnetic_atom": -4.2}, {"order": "spins opposed in all of the Fe–Fe pairs at 5.54 Å, half at 5.63 Å and all at 6.02 Å", "energy_meV_per_magnetic_atom": -2.9}, {"order": "spins opposed in all of the Fe–Fe pairs at 5.54 Å, none at 5.63 Å and none at 6.02 Å", "energy_meV_per_magnetic_atom": -2.5}, {"order": "spins opposed in all of the Fe–Fe pairs at 5.54 Å, half at 5.63 Å and none at 6.02 Å", "energy_meV_per_magnetic_atom": -2.5}, {"order": "parallel spins", "energy_meV_per_magnetic_atom": 0}]}, "structure": {"cell": {"a": 5.539, "b": 6.016, "c": 9.507, "beta": 124.6}, "sites": [["Bi", "4e", 0.2384, 0.0469, 0.7502], ["Fe", "2a", 0, 0, 0], ["Sn", "2d", 0.5, 0, 0.5], ["O", "4e", 0.1348, 0.1723, 0.453], ["O", "4e", 0.279, 0.7004, 0.4451], ["O", "4e", 0.3681, 0.0389, 0.2476]], "relaxed_in": "r²SCAN+U (U = 2.5 eV on Fe)", "starting_structure": "a calculated one from the Alexandria database"}, "ground_state": {"method": "r²SCAN+U", "program": "dft", "energy_above_hull_meV_per_atom": 63}, "notes_on_the_results": {"notes": ["By their coarse meshes of k-points, the list's energies can be several meV off.", "Spins are parallel out to 5.54 Å, and opposed in all of the Fe–Fe pairs at 5.63 Å and in all at 5.69 Å. The spins form alternating (001) layers, 3.9 Å apart.", "This is the lowest state found from nine collinear starts. The list's distances and energies, per Fe, are from rougher runs with fewer k-points, on the structure relaxed from parallel spins. With the full k-points, and relaxed only where that promised a gain, this state lies 4.1 meV per Fe below parallel spins. Relaxing this order promised next to no gain, so its structure is the one to which the parallel start relaxed. The list leaves out further states, from −2.2 up.", "The electrons with a U may settle in several states, and this is the lowest that a search found in this cell."]}}